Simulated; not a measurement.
{"formula": "SrPd3As", "space_group": "P4/nmm", "property": "Bader charges", "method": {"name": "r²SCAN, with Bader's analysis of the density", "program": "our DFT code", "known_error": "In our tests on over 100 crystals, our DFT code's and VASP's mean charges of an element differed by 0.01 e in the median, and by about 0.3 e at most, in perchlorates, where our DFT code's match a calculation with all the electrons."}, "notes": ["Sites are numbered by element in the order of the structure's list, and are given only where an element's atoms differ by 0.05 e or more.", "A Bader charge is not an oxidation state: in a salt it's usually smaller, and in an alloy it also counts how the atoms share the space.", "Our own script averages the atoms' charges, and gives any maximum of the density on a bond between two like atoms of a non-metal or metalloid to those atoms.", "Electrons between the atoms, as in an electride, count as an atom's unless the density has a maximum there."], "structure": {"origin_choice": 2, "cell": {"a": 5.976, "c": 5.481}, "sites": [["Sr", "2a", 0.75, 0.25, 0], ["Pd", "2c", 0.25, 0.25, 0.1702], ["Pd", "4e", 0, 0, 0.5], ["As", "2c", 0.25, 0.25, 0.7333]], "relaxed_in": "r²SCAN", "starting_structure": "a calculated one, made by putting other elements into a structure from the Materials Project or the Crystallography Open Database and relaxing it with the learned potential PET-OMat"}, "values": {"mean_charges_e": {"Sr": 1.44, "Pd": -0.38, "As": -0.31}, "charges_of_unlike_sites_e": {"Pd1": -0.52, "Pd2": -0.3}, "mean_basin_volumes_Å3": {"Sr": 17.8, "Pd": 20.4, "As": 18.8}}, "ground_state": {"method": "r²SCAN", "program": "our DFT code", "energy_above_hull_meV_per_atom": 0, "magnetic_order": "none"}, "run_times": {"this_property": ["Our DFT code, r²SCAN single point with Bader charges (10 atoms, 432 k-points): 33 s on 4 vCPUs (AMD EPYC)."]}}